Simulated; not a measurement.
{"formula": "YbGeTe3", "space_group": "P-31m", "property": "orbital make-up of the electronic states", "method": {"name": "r²SCAN+rVV10, with Löwdin's projections of the states", "program": "our DFT code", "known_error": "In our tests on 61 crystals, our DFT code and VASP agreed within 0.05 eV on a centre and 1 point on a share nine times in ten, but another choice of orbitals often changes a share by 10 to 60% of itself, and typically moves a centre by 0.1 eV, or by 0.3 for an early metal's d and 0.7 for a metal's p."}, "notes": ["Our DFT code projects the states on free atoms' orbitals, made orthogonal by Löwdin's method, and our own script averages over energy, so counts and shares are approximate.", "A shell's centre is the mean energy of the middle 80% of its filled states, over all its element's atoms, and its marks are the means around their 10% and 90% points. Its count includes its share of the bonds, so a formally empty shell has one too.", "Energies are from the Fermi level, and states are counted down to −12 eV, or −17 for Yb 5d, Ge 4s, Ge 4p, Te 5s and Te 5p. A shell may have gaps between its marks, so its centre is a mean and needn't be a level. Weight in a distant band can pull a mark far out, and the centre too.", "Densities of states are of both spins, and are converged to about 5%, except beside narrow peaks and in dips. Those at the Fermi level are averaged over about 0.1 eV, so beside a steep edge they take in its tail.", "The rest of the states lies in shells that aren't named, such as most elements' outer s, or in no orbital, as between the atoms. Most metals' empty p shells aren't projected on, so their neighbours' counts and shares take in part of that weight.", "The d shell of Yb is wide enough to take in part of the neighbours' states, so its weight in the filled states and at the Fermi level can be too high.", "These states are calculated without spin–orbit coupling, which would split Te 5p and Yb 4f.", "The remaining notes are on the crystal's structure and ground state.", "r²SCAN binds trivalent Yb too weakly, by about 0.6 eV for each Yb atom beyond its usual error, and divalent YbCl₂ by 0.4, in our tests against measurement. It also puts Yb's filled 4f levels too high, which narrows the gap of a compound of divalent Yb or closes it.", "r²SCAN+rVV10 can give a metal moments that are too large, or that the real one lacks, and can choose the wrong order."], "caution": "The crystal's structure or ground state is in some doubt; see the notes after the results.", "values": {"filled_shells": {"Yb 5d": {"electrons_per_atom": 1.9, "centre_eV": null, "lower_mark_eV": null, "upper_mark_eV": -0.6}, "Yb 4f": {"electrons_per_atom": 13.5, "centre_eV": -1.14, "lower_mark_eV": -1.6, "upper_mark_eV": -0.6}, "Ge 4s": {"electrons_per_atom": 1.4, "centre_eV": -8.74, "lower_mark_eV": -12.1, "upper_mark_eV": -4.6}, "Ge 4p": {"electrons_per_atom": 2.5, "centre_eV": null, "lower_mark_eV": null, "upper_mark_eV": -1.2}, "Te 5s": {"electrons_per_atom": 1.7, "centre_eV": -10.35, "lower_mark_eV": -11.6, "upper_mark_eV": -6.1}, "Te 5p": {"electrons_per_atom": 4.3, "centre_eV": -1.79, "lower_mark_eV": -4.0, "upper_mark_eV": -0.5}}, "states_at_the_fermi_level_per_eV_per_atom": 0.87, "mean_states_per_eV_per_atom_in_ranges_from_the_fermi_level": {"−1.5 to 0 eV": 2.57, "−0.3 to 0 eV": 0.88, "0 to 0.3 eV": 0.62, "0 to 1.5 eV": 0.15}, "shares_at_the_fermi_level_percent": {"Yb 4f": 56, "Te 5p": 37, "Yb 5d": 3, "Ge 4p": 1, "Te 5s": 1, "the rest": 1}, "states_at_the_fermi_level_per_eV_per_atom_of_its_element": {"Yb 5d": 0.13, "Yb 4f": 2.43, "Ge 4s": 0.021, "Ge 4p": 0.059, "Te 5s": 0.009, "Te 5p": 0.54}}, "structure": {"cell": {"a": 7.199, "c": 7.239}, "sites": [["Yb", "2c", "1/3", "2/3", 0], ["Ge", "2e", 0, 0, 0.167], ["Te", "6k", 0.3441, 0, 0.2745]], "relaxed_in": "r²SCAN+rVV10", "starting_structure": "a guess, made by putting other elements into another crystal's structure, and relaxing or resizing it with learned potentials"}, "ground_state": {"method": "r²SCAN+rVV10", "program": "our DFT code", "energy_above_hull_meV_per_atom": 62, "magnetic_order": "antiferromagnetic"}, "notes_on_the_results": {"notes": ["Part of Yb 5d lies far down, among the s bands, which pull its lower mark down to −10.9 eV, and can pull its centre too, which comes out at −3.69 eV, so neither is given as a value.", "Part of Ge 4p lies far down, among the s bands, which pull its lower mark down to −10.5 eV, and can pull its centre too, which comes out at −4.02 eV, so neither is given as a value.", "Within 1.5 eV of the Fermi level the density of states, per eV and atom and averaged over about 0.1 eV, is highest (7.07) at −1.25 eV. It stays above half of that from −1.43 to −1.12 eV. Unaveraged, it is under 0.002, as in a gap or a very light band, from about +0.47 to +1.17 eV.", "The remaining notes are on the crystal's structure and ground state.", "A distortion to a lower symmetry strains the crystal by up to 1.2% and shifts atoms by up to 0.01 Å, which is averaged out in the structure that is given.", "With an open 4f shell on Yb, the crystal may really have a gap: in our tests r²SCAN left none in NaYbS₂, to which HSE06 gave 2.2 eV."]}, "run_times": {"this_property": ["Our DFT code, r²SCAN+rVV10 single point with density of states (10 atoms, 180 k-points, 1,089-point k-mesh for the density of states, spin-polarised): 23 min on 16 vCPUs (Intel Xeon)."]}}